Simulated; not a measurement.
{"formula": "K3Li2AlF9", "space_group": "P-3m1", "property": "band gap", "method": {"name": "HSE06, without phonons or spin–orbit coupling", "program": "The DFT code, with its own PAW data", "known_error": "We have no test on such magnets, and in our tests on 44 magnetic insulators of 3d metals HSE06 missed the measured gap by 0.7 eV on average."}, "notes": ["The remaining notes are on the crystal's structure and ground state.", "r²SCAN can give a metal moments that are too large, or that the real one lacks, and can choose the wrong order."], "caution": "The crystal's structure or ground state is in some doubt; see the notes after the results.", "values": {"band_gap_eV": 0.22, "gap_type": null, "least_direct_gap_eV": null, "sizes_of_the_largest_moments_within_atomic_spheres_μB": {"F": 0.34}}, "structure": {"cell": {"a": 5.474, "c": 6.961}, "sites": [["K", "1a", 0, 0, 0], ["K", "2d", "1/3", "2/3", 0.3251], ["Li", "2d", "1/3", "2/3", 0.808], ["Al", "1b", 0, 0, 0.5], ["F", "3e", 0.5, 0, 0], ["F", "6i", 0.1562, 0.8438, 0.6506]], "relaxed_in": "r²SCAN", "starting_structure": "a calculated one from the Alexandria database"}, "ground_state": {"method": "r²SCAN", "program": "dft", "energy_above_hull_meV_per_atom": 26, "band_gap_eV": 0.0, "magnetic_order": "ferromagnetic", "kind_of_order_is_decided_in_this_method": false}, "notes_on_the_results": {"notes": ["By itself the majority spin has a gap of 10.44 eV, and the minority spin one of 0.22.", "The band edges were sought over the whole zone, but the least direct gap wasn't.", "HSE06's state is the lowest that the DFT code found in a search among other orbitals, spin states and valences, in the ground state's cell and magnetic order.", "It lies 1.1 meV per atom below the state that HSE06 reaches without a search, which has no gap.", "So the result hangs on a very small difference in energy.", "Its orbitals appear to be complex ones, which carry currents even without spin–orbit coupling, since the DFT code gave up the symmetry between k and −k for them.", "Exact exchange can favour those in a structure that is held symmetric, whereas a distortion might favour real orbitals, with another gap.", "The search can miss a lower state, and doesn't try orders of the charges or orbitals that need a larger cell.", "The gap is from a k-mesh of 100 points, and changes by under 1% on one of 294.", "The remaining notes are on the crystal's structure and ground state.", "The magnetic order is undecided, since the lowest states are too close to rank with confidence.", "The ground state's Fermi level lies about 0.2 eV below a gap of about 8.6 eV, with 1 hole between them for every 15 atoms. The crystal's carriers and moments are those of holes in its anions' p bands. A functional without exact exchange spreads such holes too far, and so can a hybrid on the same symmetric structure. A real crystal would probably trap them, on single anions or in bonds between two, and not be a magnetic metal."]}, "run_times": {"this_property": ["HSE06 single point (15 atoms, 100 k-points, spin-polarised): 27 s on 16 vCPUs (Intel Xeon).", "HSE06 search for a lower state of the electrons (15 atoms, 100 k-points, spin-polarised): 5.0 min on 16 vCPUs (Intel Xeon).", "HSE06 single point with a search for the band edges (15 atoms, 100 k-points, spin-polarised): 2.4 min on 16 vCPUs (Intel Xeon).", "HSE06 single point with a search for the band edges, on a denser k-mesh (15 atoms, 294 k-points, spin-polarised): 3.3 min on 16 vCPUs (Intel Xeon).", "Together these used 3.0 vCPU-hours."]}}